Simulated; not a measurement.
{"property": "core-level binding energies and their shifts (XPS)", "surface": "chlorinated α-Al₂O₃(0001), with 5.1 terminal Cl and 5.1 bridging OH per nm²", "species": "What this step leaves on the surface.", "step": "First ligand exchange, on chlorinated α-Al₂O₃(0001), with 5.1 terminal Cl and 5.1 bridging OH per nm²: SiH₂(NEt₂)₂ binds at O–H and loses NEt₂ as HNEt₂", "equation": "O–H* + SiH₂(NEt₂)₂ → O–SiH₂(NEt₂)* + HNEt₂", "notation": "A star marks what is bound to the surface. NEt₂ is diethylamido.", "molecules": ["SiH₂(NEt₂)₂, bis(diethylamino)silane (BDEAS)", "HNEt₂, diethylamine"], "structure_from": "r²SCAN+rVV10 in our DFT code relaxed it, after a search with a learned potential. In that functional the step's energy is -0.32 eV, where a negative one is downhill. That doesn't show that the step occurs, and the product may have lower forms.", "series": ["Core levels after a step on several surfaces: SiH₂(NEt₂)₂ binds at X–H and loses NEt₂ as HNEt₂, changing the surface", "Core levels after a step on chlorinated α-Al₂O₃(0001), with 5.1 terminal Cl and 5.1 bridging OH per nm²: SiH₂L₂ binds at O–H and loses L as HL, changing the ligand L"], "slab": "The slab was cut from the bulk crystal, with 4 Al–O₃–Al layers, of which the lowest is held. One HCl was split at each outer Al. Its back has the same ending, which is held too. Here its cell has 14 Cl, 56 Al, 84 O, 25 H, Si, 4 C and N in all, on 1.37 nm², which makes 0.73 of the added species per nm².", "definition": "A binding energy is the energy that takes one electron out of that atom's core shell, with the other electrons relaxed and the nuclei held, as in the main line of an X-ray photoelectron spectrum (XPS). It counts from the clean face's vacuum level, with the substrate's own lines held where they are on the clean face, as spectra are aligned in practice. A measured spectrum counts from the sample's Fermi level, and so lies several eV lower, so it's the distances between the lines here, the substrate's included, that compare with one. A shift is this line less the other, so that a positive one is a higher binding energy. Its initial-state part is the change in the depth of the shell's Kohn–Sham level without a hole, and its final-state part is the rest, which is negative where the hole is better screened. Satellites, multiplets and vibrations are left out.", "method": "Plane-wave PAW DFT in VASP 6.6.1, in r²SCAN, HSE06 and PBEsol, all on that one structure, with a cutoff of 450 eV, real-space projectors, Gaussian smearing of 0.05 eV, the Γ point, and the Coulomb kernel cut off across the vacuum. The PAW files are Cl_GW, Al_GW, O, H, Si_GW, C and N_GW. Each energy is the difference of two self-consistent total energies, with and without the hole (ΔSCF). The hole is spherical and has no spin, and the rest of the core is frozen. The runs have no spin. The electron leaves the slab. Our own classical correction turns the thin slab, with a hole in every cell, into a thick solid with one hole. It treats the hole as a charge in a layered dielectric (after Komsa and Pasquarello, Phys. Rev. Lett. 110, 095505, 2013), whose permittivity is the slab's own answer to a field in r²SCAN. With a hole the bands' fillings are held, with few or no empty bands, so VASP's warnings of too few bands and of their order are expected. The energy is minimised until a step gains under 3 meV, or for at most 16 steps (twice, if those still gain over 30), in PBEsol from the ground state's orbitals, and then in each other functional from the last one's. That aims at the state which grows out of the ground state, though where the hole pulls an empty level down, electrons can drift into it. Charges are Bader's, from critic2, and count the hole's own. They're only a rough guide to a shift, since a hole makes its atom's basin swell, and the border between two atoms of one element moves easily. So a species' gain of Bader electrons overstates what the hole draws from the slab, most of all where its atom is bonded to the surface. A bond here is a distance within about 0.4 Å of the sum of two covalent radii. For H that is 0.3 Å, so a line's fragment may be named without an H that bridges to the surface.", "scale": "The calculation gives only differences, so each functional is made to match one measured line of each element, which no shift depends on: Si 2p3/2 at 107.1 eV in SiH4 gas (our estimate from the 107.3 eV that Ozaki et al., 2016 give for Si 2p, which we take for the doublet's centre); N 1s at 405.52 eV in NH3 gas (as given by Jana and Herbert, 2023); C 1s at 290.84 eV in CH4 gas (as given by Wang and Chong, 2025); O 1s at 539.9 eV in H2O gas (as given by Ozaki et al., 2016); Al 2p3/2 at 72.7 eV from the Fermi level in aluminium (as given by Preobrajenski et al., 2021), with HSE06 made to match r²SCAN on AlCl3 gas instead. ", "known_errors": "Our lab check was on OH, water and small molecules on oxides, half of them on TiO₂. r²SCAN missed 14 measured shifts between two lines of one element in one sample by 0.30 eV on average, or 11% of their mean size (HSE06 by 0.31 eV and PBEsol by 0.29 eV), and by 1.1 at most, and had the right sign in 14 of the 14 of 0.2 eV or more. It missed 4 distances between lines of unlike elements by 0.34 eV on average, or 0.16% (HSE06 by 0.26 eV and PBEsol by 0.53 eV), and by 0.5 at most. That met our own marks. It had no case like this one, with such a species on this sort of substrate, so these values' errors may be larger. The scale of Al is set in a metallic crystal, and carries over to other materials less well. On such scales r²SCAN's binding energies of gases were off from measurements by -0.1 to +0.1 eV for Sn, -1.2 to -0.3 eV for Ti, -1.1 to -0.3 eV for Cr, +0.3 to +0.4 eV for Fe and +0.2 to +0.9 eV for Co (at most 0.3%), and no other element was tested. A distance between such a line and another element's has that error too, and shifts between like compounds should be surer. On the molecules by which we chose the PAW files, r²SCAN's shifts differed on average from those of all-electron PySCF, whose whole core relaxes, by 0.18 eV for Si (7%; 6 molecules; 0.11 eV in the final-state part alone), 0.04 eV for N (1%; 8 molecules; 0.02 eV in the final-state part alone), 0.05 eV for C (1%; 10 molecules; 0.03 eV in the final-state part alone), 0.03 eV for O (2%; 8 molecules; 0.05 eV in the final-state part alone) and 0.15 eV for Al (6%; 6 molecules; 0.09 eV in the final-state part alone). In tests on a few insulators and semiconductors, a line moved by 0.03 eV on average and 0.16 at most with the holes twice as far apart, at the same coverage (21 holes, in PBEsol); by 0.03 eV on average and 0.10 at most with a thicker slab (9 holes, in PBEsol); by 0.01 eV on average and 0.08 at most with a finer k-mesh (15 holes, in PBEsol); by 0.03 eV on average and 0.13 at most with a cutoff of 600 eV and exact projectors (9 holes, in r²SCAN). Between our thin slabs of one compound, the distance of the substrate's own lines from each other varies by up to about 0.4 eV (0.7 in SrTiO₃). No shift of a surface species from a free molecule was checked against measurements, and such a one also has the error of the face's vacuum level. The lines are for this coverage, and include the field of the species in the other cells. In three PBEsol tests outside metals, a quarter of the coverage moved a line by 0.14 to 0.37 eV, or 14 to 27% of the species' change to the vacuum level. A line also depends on its structure: bonds 0.02 Å shorter moved one molecule's Hf 4f by 0.22 eV.", "substrate": {"about": "Its own lines are of a hole on one atom near the clean slab's middle, which is only 6 Å under its outermost atoms, moved by their initial-state shifts to the mean of that element's atoms there.", "binding_energy_eV": {"Al 2p3/2": {"r²SCAN": 81.35, "HSE06": 81.29, "PBEsol": 80.93}, "O 1s": {"r²SCAN": 538.12, "HSE06": 538.08, "PBEsol": 538.04}}, "electronic_permittivity_in_the_slab's_middle_in_r²SCAN": 3.1, "change_of_the_vacuum_level_from_the_clean_face's_in_r²SCAN_eV": -0.64}, "lines": [{"line": "Si 2p3/2", "atom": "Si1", "which_is": "Si in C4H12NSi, bonded to 2 H and N, and to 3 O of the surface", "atoms_like_it_with_itself": 1, "bond_lengths_ang": {"H": [1.49, 1.54], "N": [1.85], "surface O": [1.81, 1.92, 1.93]}, "height_over_the_clean_face's_outermost_heavy_atom_ang": -1.5, "binding_energy_eV": {"r²SCAN": 108.6, "HSE06": 108.69, "PBEsol": 108.29}, "shifts": [{"from": "free SiH2(NEt2)2's Si bonded to 2 H and 2 N", "eV": {"r²SCAN": 2.48, "HSE06": 2.53, "PBEsol": 2.23}, "initial-state_part_in_r²SCAN_eV": 3.69, "final-state_part_in_r²SCAN_eV": -1.21}], "in_r²SCAN": {"bader_charge_without_and_with_the_hole_e": [2.99, 2.59], "species'_gain_of_bader_electrons_with_the_hole": 0.54, "correction_for_the_hole's_images_already_included_eV": 2.61}}, {"line": "N 1s", "atom": "N2", "which_is": "N in C4H12NSi, bonded to 2 C and Si, and to Al of the surface", "atoms_like_it_with_itself": 1, "bond_lengths_ang": {"C": [1.51, 1.51], "Si": [1.85], "surface Al": [1.99]}, "height_over_the_clean_face's_outermost_heavy_atom_ang": -0.4, "binding_energy_eV": {"r²SCAN": 405.3, "HSE06": 405.41, "PBEsol": 405.35}, "shifts": [{"from": "free SiH2(NEt2)2's N bonded to 2 C and Si", "eV": {"r²SCAN": 1.76, "HSE06": 1.84, "PBEsol": 1.65}, "initial-state_part_in_r²SCAN_eV": 2.87, "final-state_part_in_r²SCAN_eV": -1.11}], "in_r²SCAN": {"bader_charge_without_and_with_the_hole_e": [-1.55, -1.36], "species'_gain_of_bader_electrons_with_the_hole": 0.21, "correction_for_the_hole's_images_already_included_eV": 2.7}}, {"line": "C 1s", "atom": "C3", "which_is": "C in C4H12NSi, bonded to 2 H, N and C", "atoms_like_it_with_itself": 2, "bond_lengths_ang": {"H": [1.09, 1.09], "N": [1.51], "C": [1.52]}, "height_over_the_clean_face's_outermost_heavy_atom_ang": 0.4, "binding_energy_eV": {"r²SCAN": 291.77, "HSE06": 291.82, "PBEsol": 291.67}, "shifts": [{"from": "free SiH2(NEt2)2's C bonded to 2 H, N and C", "eV": {"r²SCAN": 0.6, "HSE06": 0.62, "PBEsol": 0.48}, "initial-state_part_in_r²SCAN_eV": 1.67, "final-state_part_in_r²SCAN_eV": -1.07}], "in_r²SCAN": {"bader_charge_without_and_with_the_hole_e": [0.3, -0.78], "species'_gain_of_bader_electrons_with_the_hole": 0.16, "range_of_the_like_atoms'_initial-state_shifts_from_this_one_eV": [0.0, 0.07], "correction_for_the_hole's_images_already_included_eV": 2.76}}, {"line": "C 1s", "atom": "C4", "which_is": "C in C4H12NSi, bonded to 3 H and C", "atoms_like_it_with_itself": 2, "bond_lengths_ang": {"H": [1.08, 1.09, 1.09], "C": [1.52]}, "height_over_the_clean_face's_outermost_heavy_atom_ang": 1.5, "binding_energy_eV": {"r²SCAN": 290.61, "HSE06": 290.62, "PBEsol": 290.54}, "shifts": [{"from": "free SiH2(NEt2)2's C bonded to 3 H and C", "eV": {"r²SCAN": 0.4, "HSE06": 0.41, "PBEsol": 0.31}, "initial-state_part_in_r²SCAN_eV": 1.2, "final-state_part_in_r²SCAN_eV": -0.8}], "in_r²SCAN": {"bader_charge_without_and_with_the_hole_e": [0.07, -1.09], "species'_gain_of_bader_electrons_with_the_hole": 0.12, "range_of_the_like_atoms'_initial-state_shifts_from_this_one_eV": [0.0, 0.19], "correction_for_the_hole's_images_already_included_eV": 2.89}}, {"line": "O 1s", "atom": "O5", "which_is": "surface O bonded to 3 Al, and to Si of the species", "atoms_like_it_with_itself": 2, "bond_lengths_ang": {"Al": [1.89, 1.97, 2.04], "species Si": [1.81]}, "height_over_the_clean_face's_outermost_heavy_atom_ang": -2.8, "binding_energy_eV": {"r²SCAN": 538.48, "HSE06": 538.44, "PBEsol": 538.4}, "shifts": [{"from": "the substrate's own line", "eV": {"r²SCAN": 0.36, "HSE06": 0.37, "PBEsol": 0.35}, "initial-state_part_in_r²SCAN_eV": 0.53, "final-state_part_in_r²SCAN_eV": -0.17}], "in_r²SCAN": {"bader_charge_without_and_with_the_hole_e": [-1.68, -0.98], "range_of_the_like_atoms'_initial-state_shifts_from_this_one_eV": [0.0, 0.09], "correction_for_the_hole's_images_already_included_eV": 2.53}}, {"line": "O 1s", "atom": "O6", "which_is": "surface O bonded to 3 Al, and to Si of the species", "atoms_like_it_with_itself": 1, "bond_lengths_ang": {"Al": [1.82, 1.9, 2.19], "species Si": [1.92]}, "height_over_the_clean_face's_outermost_heavy_atom_ang": -2.6, "binding_energy_eV": {"r²SCAN": 538.88, "HSE06": 538.83, "PBEsol": 538.76}, "shifts": [{"from": "the substrate's own line", "eV": {"r²SCAN": 0.76, "HSE06": 0.75, "PBEsol": 0.72}, "initial-state_part_in_r²SCAN_eV": 1.0, "final-state_part_in_r²SCAN_eV": -0.24}], "in_r²SCAN": {"bader_charge_without_and_with_the_hole_e": [-1.67, -0.97], "correction_for_the_hole's_images_already_included_eV": 2.54}}, {"line": "Al 2p3/2", "atom": "Al7", "which_is": "surface Al bonded to 3 O and Cl, and to N of the species", "atoms_like_it_with_itself": 1, "bond_lengths_ang": {"O": [1.77, 1.79, 2.04], "Cl": [2.3], "species N": [1.99]}, "height_over_the_clean_face's_outermost_heavy_atom_ang": -1.9, "binding_energy_eV": {"r²SCAN": 81.04, "HSE06": 81.02, "PBEsol": 80.69}, "shifts": [{"from": "the substrate's own line", "eV": {"r²SCAN": -0.31, "HSE06": -0.27, "PBEsol": -0.24}, "initial-state_part_in_r²SCAN_eV": -0.28, "final-state_part_in_r²SCAN_eV": -0.03}], "in_r²SCAN": {"bader_charge_without_and_with_the_hole_e": [2.47, 2.79], "correction_for_the_hole's_images_already_included_eV": 2.58}}, {"line": "Al 2p3/2", "atom": "Al8", "which_is": "surface Al bonded to 3 O, H and Cl", "atoms_like_it_with_itself": 1, "bond_lengths_ang": {"O": [1.74, 1.86, 1.91], "H": [1.76], "Cl": [2.16]}, "height_over_the_clean_face's_outermost_heavy_atom_ang": -1.9, "binding_energy_eV": {"r²SCAN": 81.46, "HSE06": 81.44, "PBEsol": 81.08}, "shifts": [{"from": "the substrate's own line", "eV": {"r²SCAN": 0.11, "HSE06": 0.14, "PBEsol": 0.15}, "initial-state_part_in_r²SCAN_eV": 0.09, "final-state_part_in_r²SCAN_eV": 0.02}], "in_r²SCAN": {"bader_charge_without_and_with_the_hole_e": [2.46, 2.8], "correction_for_the_hole's_images_already_included_eV": 2.57}}], "agreement_of_the_functionals": {"shifts_whose_sign_they_agree_on": 8, "shifts_whose_sign_they_disagree_on": 0, "their_mean_span": "0.11 eV, or 13% of the shifts' mean size"}, "clean_face's_top_atoms'_binding_energies_in_r²SCAN_eV": ["Al bonded to 3 O and Cl, 2.1 Å deep: 81.21", "O bonded to H and 3 Al, 2.6 Å deep: 540.58", "Al bonded to 6 O, 3.6 Å deep: 81.09", "O bonded to 3 Al, 2.8 Å deep: 537.76"], "structure": {"about": "In Å, with z along the outward normal. The atoms with lines are numbered, and the rest of the species and the slab's nearest atoms follow.", "cell_ang": [[12.576, 0.0, 0.0], [-6.288, 10.891, 0.0], [0.0, 0.0, 25.0]], "atoms": ["Si1 0.00 0.00 0.00", "N2 1.39 0.60 1.07", "C3 0.96 1.82 1.84", "C4 1.84 2.33 2.97", "O5 1.25 -0.34 -1.27", "O6 -0.33 1.56 -1.07", "Al7 2.73 0.76 -0.40", "Al8 -0.84 -2.49 -0.46", "H -1.17 0.37 0.85", "H 0.14 -1.43 0.55", "C 0.83 -0.89 3.07", "C 1.83 -0.50 2.00", "H -0.14 -1.18 2.67", "H 0.67 -0.08 3.79", "H 1.22 -1.75 3.62", "H 2.76 -0.17 2.46", "H 2.08 -1.37 1.39", "H 0.82 2.63 1.12", "H -0.03 1.60 2.25", "H 2.14 1.54 3.66", "H 2.73 2.84 2.62", "H 1.24 3.05 3.54", "O 0.56 -3.09 -1.31", "O 2.34 2.26 -1.28", "O 4.06 0.04 -1.35", "Al -1.89 2.31 -0.49", "O -1.17 -0.84 -1.28", "Al 1.70 -1.97 -2.12", "Al 0.82 2.64 -2.12", "O -2.24 -3.49 -1.28", "Al -0.09 0.07 -2.65", "Cl -1.64 -3.14 1.44", "H -2.70 -3.62 -0.43", "Cl 4.29 1.38 1.17", "H -0.13 4.22 -0.37", "H 4.60 2.37 -0.30", "O 0.29 -1.48 -3.47", "O 2.73 -0.99 -3.43", "Cl -2.33 2.81 1.50", "O 1.03 1.27 -3.43", "O 0.44 4.26 -1.15", "O -0.58 3.19 -3.38", "O -1.71 0.60 -3.35", "O -3.13 1.11 -1.10", "O -2.11 3.78 -1.38", "H -3.72 0.99 -0.33"]}, "run_times": ["the ground state of a slab in VASP, in PBEsol and then r²SCAN and then HSE06, with its answer to a field (185 atoms): 2,300 s on 16 vCPUs (Intel Xeon).", "a core hole of a slab in VASP, in PBEsol and then r²SCAN and then HSE06, 8 runs (185 atoms): 1,016 to 1,638 s each on 16 vCPUs (AMD EPYC, Intel Xeon)."]}